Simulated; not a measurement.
{"material": "amorphous SiO₂/largely crystalline HfO₂ with an oxide layer of Tb", "family": "dipole layers between amorphous silica and largely crystalline hafnia", "design": {"dopant": "Tb", "codopant": null, "share": 50}, "added_cations_1e14_per_cm2": {"Tb": 7.26}, "method": "Learned potentials made this structure. NEP89 quenched the two films, and PET-MAD relaxed them, and then, with every mass set to 25 u, melted the middle of the stack at 5000 K, held it at 3200 K for 4.5 ps, cooled it to 1400 K in 9 ps and then to 100 K, and relaxed it. r²SCAN in our DFT code at 500 eV (PAW, Γ point, dipole correction) then relaxed it for up to 12 steps, towards 0.12 eV/Å. Atoms tagged 0 stayed where the potentials put them, and those tagged 2 moved as one body. The undoped stacks' and crystalline oxides' values were calculated beforehand in our DFT code, with the same PAW files. A threshold shift is the vacuum step of a blank, which is the same stack with a layer of HfO₂, less this stack's. The learned potential is poor for open 4f shells, so it melted Y in place of Tb, and only the DFT relaxation tells the two apart. There Tb is trivalent, with its 4f electrons held in the core, so their levels are left out of the gap.", "check_against_measurements": "This method missed its check: for six elements, differences between mean shifts were 0.32 V off, where 0.25 was allowed and predicting no change gives 0.44. That supports a large change's direction, and not its size. The other quantities are unchecked. No measured shift was compared for Tb.", "limits": "There is no silicon channel, gate metal or fixed charge, and the layer was put at the interface by hand. The potentials have no explicit long-range electrostatics. PET-MAD's energies favour large dipoles more than r²SCAN's do, so it probably exaggerates differences between layers. The slab's free faces can set its gap. The melt's height is fixed by an assumed volume for each oxide, which the added thickness mostly repeats.", "note": "This is one small glass. Its step scatters from glass to glass by 0.6 to 1.2 V, depending on the layer, so only the mean of many is a prediction. A state's shares are as our DFT code divides it among the atoms, and another division would give other shares.", "caution": "Some of these results are doubtful; see the notes after them.", "zero_of_the_shifts": "The blank only adds HfO₂ to HfO₂, which should shift nothing, yet its vacuum step lies 0.26 ± 0.05 V from that of the stack with no layer, for an unknown cause. So the zero of these shifts is unsure by about that much, and those from the blank were mostly more negative than the measured ones.", "threshold_shift_of_all_cells_V": {"mean": -0.387, "standard_error": 0.08, "cells": 128, "mean_from_the_stack_with_no_layer": -0.123}, "r2SCAN": {"vacuum_step_hafnia_less_silica_eV": -1.34, "slab_gap_eV": 3.981, "highest_filled_state_shares": {"O": 0.95, "Si": 0.02, "Hf": 0.0, "Tb": 0.02}, "lowest_empty_state_shares": {"O": 0.4, "Si": 0.0, "Hf": 0.6, "Tb": 0.0}, "threshold_shift_V": 0.169, "largest_force_left_eV_per_angstrom": 1.025, "dopants": {"Tb": {"effective_coordination_number": 5.14, "oxygen_bond_angstrom": 2.278, "share_of_its_oxygens_on_Si": 0.52, "share_of_its_oxygens_on_Hf": 0.55}}, "Si_O_Si_bridges": 40, "oxygens_on_one_Si": 16, "O_O_bonds": 0}, "structure_from_the_learned_potentials": {"cell_angstrom": [10.5, 10.5, 29.0], "elements": "O O O O O Si Si O O O O O O O Si O O Si O O O Si Si Si Si O O Si O O O Si O Si O O O O O O O Si O O O Si O Si O O Si Si O O Si O Si O O Si Si O O O Si O Si O O Si O Si Hf Hf Hf Hf Hf O O O O Hf O O Hf O Hf Hf Hf O O O O Hf O Hf O O O O O O O O O O O O O O O Hf Hf O Hf O Hf O O O Hf O Hf O O O O Hf O Hf O Hf Hf Hf O O O O O O O O O Hf Tb Tb O Tb O Tb O Tb Tb Tb O O O O O O O O Tb O", "tags": "11101111001111100001111010001011000001101101100001000001001011000110000121212121212221212211122211122221221121121221221211112211111121221221221111111111111111111111", "positions_angstrom": [[3.174, 8.956, 12.85], [2.038, 8.429, 10.489], [2.205, 4.748, 9.934], [6.349, 4.383, 5.614], [7.131, 8.928, 9.247], [2.183, 7.972, 12.006], [3.256, 5.12, 11.121], [4.766, 5.014, 10.56], [3.03, 7.819, 5.967], [0.044, 4.913, 8.345], [9.53, 10.464, 10.036], [4.296, 3.62, 14.635], [0.276, 0.597, 13.689], [7.41, 4.819, 10.979], [7.508, 8.561, 15.695], [4.617, 9.996, 6.135], [5.6, 1.878, 5.621], [1.66, 4.864, 8.401], [2.139, 3.711, 7.369], [3.112, 6.626, 11.762], [3.602, 6.108, 14.439], [10.488, 4.178, 14.091], [2.509, 9.242, 9.213], [7.954, 4.515, 5.879], [6.174, 5.848, 10.654], [3.749, 8.804, 8.316], [10.024, 2.492, 7.3], [2.183, 3.877, 5.748], [7.181, 9.768, 16.76], [4.959, 3.397, 7.694], [0.781, 7.78, 12.691], [3.125, 4.624, 14.068], [3.728, 3.622, 5.318], [8.817, 10.15, 6.015], [9.662, 0.844, 5.283], [1.021, 2.878, 5.153], [1.15, 9.013, 8.314], [4.403, 0.988, 12.162], [6.391, 6.472, 9.169], [2.187, 6.271, 7.806], [1.601, 4.331, 14.666], [7.746, 3.276, 10.614], [5.723, 0.973, 8.093], [6.105, 6.846, 11.896], [2.944, 0.184, 9.741], [6.803, 7.678, 8.166], [1.872, 5.429, 5.34], [10.202, 9.527, 8.797], [5.679, 7.827, 6.997], [7.668, 7.101, 16.347], [5.149, 3.364, 6.066], [10.038, 2.383, 5.673], [9.385, 9.998, 7.516], [8.171, 4.303, 7.494], [5.798, 0.552, 6.511], [4.094, 2.342, 9.938], [9.48, 3.697, 8.242], [8.848, 3.365, 5.133], [1.956, 1.49, 11.683], [4.233, 8.568, 6.802], [8.422, 9.014, 10.284], [9.178, 3.162, 9.763], [7.244, 10.468, 6.132], [8.555, 5.945, 5.362], [9.135, 7.288, 6.082], [3.072, 4.223, 12.458], [5.298, 2.347, 8.859], [8.223, 7.359, 7.44], [0.26, 7.228, 6.259], [1.817, 6.752, 6.295], [8.934, 8.699, 5.28], [3.361, 1.254, 10.913], [0.931, 1.276, 23.431], [4.853, 4.558, 19.647], [3.526, 3.026, 22.346], [7.996, 6.526, 18.28], [8.774, 6.526, 22.323], [4.196, 1.048, 17.797], [2.409, 4.774, 22.051], [3.601, 3.0, 20.244], [7.654, 4.777, 22.038], [10.051, 1.314, 19.734], [4.897, 3.03, 23.82], [7.339, 10.02, 23.856], [6.191, 1.274, 23.442], [9.004, 9.967, 20.275], [3.527, 6.528, 22.343], [7.57, 3.207, 18.426], [8.772, 10.026, 22.322], [2.083, 3.023, 23.867], [1.352, 8.302, 17.977], [0.088, 0.963, 16.819], [1.152, 6.47, 19.817], [6.191, 4.776, 23.44], [10.141, 3.025, 23.798], [0.935, 4.773, 23.433], [1.092, 4.947, 17.691], [7.846, 2.304, 11.878], [8.405, 1.275, 18.471], [4.936, 1.282, 21.861], [4.936, 8.276, 21.859], [7.34, 6.526, 23.854], [2.082, 6.526, 23.86], [4.758, 1.125, 14.997], [7.655, 8.275, 22.035], [10.183, 1.279, 21.841], [6.738, 7.915, 19.091], [0.657, 2.766, 18.884], [10.184, 8.28, 21.843], [4.03, 4.39, 17.811], [7.772, 1.26, 14.452], [6.193, 8.273, 23.438], [9.469, 0.683, 15.132], [7.339, 3.027, 23.856], [0.935, 8.277, 23.431], [9.168, 8.32, 18.251], [3.524, 10.029, 22.343], [4.895, 10.029, 23.815], [6.124, 8.572, 14.801], [2.08, 10.026, 23.864], [0.151, 8.313, 19.617], [9.019, 4.673, 18.026], [4.647, 1.274, 19.767], [3.634, 10.018, 20.24], [10.142, 6.527, 23.797], [4.895, 6.527, 23.819], [2.432, 2.229, 16.335], [4.894, 8.438, 19.688], [6.616, 5.13, 18.852], [4.439, 2.789, 16.512], [8.998, 3.153, 20.219], [10.444, 4.806, 19.554], [8.772, 3.026, 22.323], [0.815, 3.128, 16.837], [2.408, 1.278, 22.048], [10.184, 4.774, 21.845], [2.836, 9.806, 15.624], [2.41, 8.279, 22.05], [4.934, 4.78, 21.86], [6.416, 2.895, 16.852], [10.139, 10.032, 23.797], [7.655, 1.275, 22.045], [4.025, 6.494, 19.978], [7.762, 9.781, 18.717], [10.226, 1.63, 11.792], [2.559, 6.534, 18.065], [10.473, 3.49, 12.659], [4.791, 7.517, 13.398], [9.595, 8.168, 9.517], [1.931, 10.38, 17.527], [9.103, 6.417, 20.062], [9.341, 7.512, 13.296], [4.888, 9.884, 16.321], [6.066, 1.964, 13.466], [8.873, 9.059, 14.919], [6.06, 2.773, 19.667], [0.871, 10.308, 19.515], [9.714, 5.577, 14.12], [9.995, 3.07, 15.265], [8.256, 8.777, 11.824], [6.052, 10.278, 19.576], [6.63, 2.782, 9.599], [2.722, 0.503, 13.842], [4.124, 8.404, 17.877]]}, "structure_after_r2SCAN": {"cell_angstrom": [10.5, 10.5, 29.0], "elements": "O O O O O Si Si O O O O O O O Si O O Si O O O Si Si Si Si O O Si O O O Si O Si O O O O O O O Si O O O Si O Si O O Si Si O O Si O Si O O Si Si O O O Si O Si O O Si O Si Hf Hf Hf Hf Hf O O O O Hf O O Hf O Hf Hf Hf O O O O Hf O Hf O O O O O O O O O O O O O O O Hf Hf O Hf O Hf O O O Hf O Hf O O O O Hf O Hf O Hf Hf Hf O O O O O O O O O Hf Tb Tb O Tb O Tb O Tb Tb Tb O O O O O O O O Tb O", "tags": "11101111001111100001111010001011000001101101100001000001001011000110000121212121212221212211122211122221221121121221221211112211111121221221221111111111111111111111", "positions_angstrom": [[2.789, 8.582, 12.63], [2.187, 7.798, 10.209], [2.185, 4.576, 9.903], [6.349, 4.383, 5.614], [7.115, 8.972, 9.171], [1.954, 7.518, 11.75], [3.279, 4.835, 11.065], [4.74, 4.968, 10.392], [3.03, 7.819, 5.967], [0.044, 4.913, 8.345], [9.498, 10.426, 10.056], [4.37, 2.936, 14.416], [0.346, -0.192, 13.603], [7.43, 4.868, 11.024], [7.526, 7.581, 15.384], [4.617, 9.996, 6.135], [5.6, 1.878, 5.621], [1.66, 4.864, 8.401], [2.139, 3.711, 7.369], [2.898, 6.178, 11.91], [3.776, 5.456, 14.512], [10.585, 3.816, 13.925], [2.487, 8.993, 9.244], [7.954, 4.515, 5.879], [6.095, 5.835, 10.657], [3.749, 8.804, 8.316], [10.024, 2.492, 7.3], [2.183, 3.877, 5.748], [7.641, 8.975, 16.335], [4.959, 3.397, 7.694], [0.447, 7.249, 12.114], [3.26, 4.056, 13.912], [3.728, 3.622, 5.318], [8.817, 10.15, 6.015], [9.662, 0.844, 5.283], [1.021, 2.878, 5.153], [1.15, 9.013, 8.314], [4.407, 0.685, 12.093], [6.425, 6.503, 9.215], [2.187, 6.271, 7.806], [1.711, 3.873, 14.391], [7.694, 3.274, 10.629], [5.723, 0.973, 8.093], [5.917, 6.735, 11.957], [2.724, -0.137, 9.99], [6.803, 7.678, 8.166], [1.872, 5.429, 5.34], [10.202, 9.527, 8.797], [5.679, 7.827, 6.997], [7.486, 6.179, 16.171], [5.149, 3.364, 6.066], [10.038, 2.383, 5.673], [9.385, 9.998, 7.516], [8.171, 4.303, 7.494], [5.798, 0.552, 6.511], [3.918, 2.091, 9.853], [9.48, 3.697, 8.242], [8.848, 3.365, 5.133], [1.924, 1.29, 11.845], [4.233, 8.568, 6.802], [8.386, 8.998, 10.234], [9.052, 3.162, 9.712], [7.244, 10.468, 6.132], [8.555, 5.945, 5.362], [9.135, 7.288, 6.082], [3.345, 3.793, 12.281], [5.203, 2.307, 8.874], [8.223, 7.359, 7.44], [0.26, 7.228, 6.259], [1.817, 6.752, 6.295], [8.934, 8.699, 5.28], [3.266, 1.049, 10.966], [0.964, 0.339, 23.116], [4.876, 3.653, 19.384], [3.558, 2.089, 22.031], [7.99, 5.579, 18.033], [8.806, 5.589, 22.008], [3.899, 0.368, 17.538], [2.442, 3.838, 21.735], [3.596, 2.106, 19.936], [7.687, 3.84, 21.723], [10.101, 0.358, 19.417], [4.929, 2.093, 23.504], [7.371, 9.083, 23.541], [6.223, 0.337, 23.127], [8.982, 9.042, 19.968], [3.559, 5.591, 22.028], [7.584, 2.268, 18.167], [8.804, 9.089, 22.007], [2.115, 2.086, 23.552], [1.292, 7.273, 17.583], [0.093, 0.033, 16.443], [1.207, 5.496, 19.484], [6.223, 3.839, 23.124], [10.173, 2.088, 23.483], [0.968, 3.836, 23.118], [1.103, 3.935, 17.411], [7.799, 2.288, 11.884], [8.442, 0.358, 18.184], [4.968, 0.345, 21.546], [4.969, 7.339, 21.544], [7.372, 5.589, 23.539], [2.114, 5.589, 23.544], [4.931, 0.441, 14.884], [7.688, 7.338, 21.72], [10.215, 0.342, 21.526], [6.78, 7.043, 18.891], [0.675, 1.8, 18.586], [10.216, 7.343, 21.528], [4.025, 3.58, 17.546], [8.088, 0.408, 13.948], [6.225, 7.336, 23.123], [9.423, -0.563, 14.855], [7.371, 2.09, 23.541], [0.967, 7.34, 23.115], [9.184, 7.348, 17.933], [3.556, 9.092, 22.027], [4.927, 9.092, 23.499], [6.046, 7.848, 14.754], [2.113, 9.089, 23.548], [0.17, 7.289, 19.294], [9.006, 3.753, 17.759], [4.592, 0.394, 19.435], [3.72, 9.096, 19.956], [10.174, 5.59, 23.482], [4.928, 5.59, 23.504], [2.408, 1.491, 15.74], [4.886, 7.508, 19.333], [6.63, 4.198, 18.631], [4.399, 2.026, 16.236], [9.026, 2.207, 19.916], [10.487, 3.825, 19.222], [8.805, 2.09, 22.008], [0.75, 2.158, 16.477], [2.44, 0.341, 21.733], [10.216, 3.837, 21.53], [3.232, 8.905, 15.285], [2.443, 7.342, 21.734], [4.966, 3.844, 21.545], [6.394, 2.005, 16.609], [10.172, 9.095, 23.481], [7.687, 0.338, 21.729], [4.054, 5.586, 19.641], [7.841, 8.844, 18.376], [10.068, 1.23, 12.033], [2.592, 5.535, 17.655], [10.49, 3.214, 12.446], [4.384, 7.227, 13.502], [9.569, 8.154, 9.464], [1.994, 9.246, 17.157], [9.164, 5.523, 19.772], [9.051, 6.644, 12.623], [5.156, 9.284, 16.313], [6.182, 1.406, 13.344], [8.83, 7.916, 14.46], [6.06, 1.824, 19.391], [0.877, 9.299, 19.162], [9.77, 5.191, 14.012], [10.066, 2.653, 15.003], [8.166, 8.581, 11.726], [5.874, 9.432, 18.538], [6.422, 2.825, 9.768], [2.737, 0.032, 13.752], [4.031, 7.571, 17.583]]}, "notes_on_the_results": {"known_limit": "Where our DFT code holds a lanthanide's 4f shell in the core, it uses pslibrary's PAW files with an added f projector. That projector was set by agreement with VASP, so a repeat in VASP isn't wholly independent. "}, "run_times": ["melt and quench of 2 cells with the learned potential PET-MAD, 64 runs (164 atoms): 2,140 to 5,360 s each on 4 vCPUs (AMD EPYC, Intel Xeon).", "r²SCAN relaxation in our DFT code, 128 runs (164 atoms): 125 to 1,209 s each on 16 vCPUs (AMD EPYC, Intel Xeon).", "HSE06 single point in our DFT code, 4 runs (164 atoms): 485 to 1,834 s each on 16 vCPUs (AMD EPYC, Intel Xeon)."]}